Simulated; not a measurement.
{"formula": "MoCrMnGa", "space_group": "F-43m", "property": "magnetic ground state among collinear orders", "method": {"name": "r²SCAN", "program": "dft", "known_error": "On metals of V to Ni other than oxides and halides in our tests, it told rightly whether a magnet has a net moment or is an antiferromagnet in 82 of 96, made strong magnets' net moments 14% too large on average, and gave moments to 13 of 22 that have no magnetic order. Its competing phases and elements may have used any of our builds. Put on one zero, their energies agreed within 0.13 meV per atom in nine of ten, but about one magnetic run in fifty ended in another state."}, "notes": ["The moments are spins alone, and a site's is that within a sphere whose radius is about 0.4 of its atom's shortest bond.", "The polarisation is averaged over about 0.1 eV.", "Moments that are too large can reverse the polarisation's sign, as they do in iron.", "r²SCAN puts the magnetic metals Cr, Fe and Co too low in energy beside many of their compounds, so one that has been made can seem unstable, most of all where that element is among its competing phases.", "In our tests r²SCAN made most magnetic metals' net moments too large, a few by over half. A weak moment can be several times too large, and even a large one may not be real."], "caution": "Some of these results are doubtful; see the notes after them.", "structure": {"cell": {"a": 6.136}, "sites": [["Mo", "4a", 0, 0, 0], ["Cr", "4c", 0.25, 0.25, 0.25], ["Mn", "4d", 0.75, 0.75, 0.75], ["Ga", "4b", 0.5, 0.5, 0.5]], "relaxed_in": "r²SCAN", "starting_structure": "a calculated one from the Open Quantum Materials Database"}, "values": {"magnetic_order": "ferrimagnetic", "kind_of_order_is_decided_in_this_method": true, "net_moment_μB_per_formula_unit": 5.15, "magnetisation_T": 1.04, "site_moments_μB": {"Mo": -1.11, "Cr": 2.85, "Mn": 3.47, "Ga": -0.06}, "spin_polarisation_at_fermi_level_percent": 46, "list_of_orders": [{"order": "parallel spins on Cr and Mn with Mo opposed", "energy_meV_per_magnetic_atom": 0}, {"order": "spins opposed in 1/4 of the Cr–Mn pairs at 3.07 Å", "energy_meV_per_magnetic_atom": 13.5}, {"order": "spins opposed in half of the Cr–Mn pairs at 3.07 Å", "energy_meV_per_magnetic_atom": 66}, {"order": "spins opposed in 2/3 of the Cr–Mn pairs at 3.07 Å", "energy_meV_per_magnetic_atom": 95}]}, "ground_state": {"method": "r²SCAN", "program": "dft", "energy_above_hull_meV_per_atom": 176}, "notes_on_the_results": {"notes": ["By their coarse meshes of k-points, the list's energies can be several meV off.", "This is the lowest state found from ten collinear starts. The list's distances and energies, per Cr or Mn atom, are from rougher runs with fewer k-points, on the structure relaxed from parallel spins. With the two compared states relaxed and with the full k-points, the best other state whose large spins aren't parallel lies 8.9 meV per Cr or Mn atom higher. The best other state turns over less often than the simplest orders do, as with two layers up and two down, or unevenly, as with one spin in four. Against parallel spins, the lowest of the simplest lies at +49 meV per Cr or Mn atom with the full k-points. The list leaves out further states, from +104 up."]}}